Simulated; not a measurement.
{"formula": "Tl2VBr4Cl2", "space_group": "C2/m", "property": "orbital make-up of the electronic states", "method": {"name": "r²SCAN+U+rVV10 (U = 1 eV on V), with Löwdin's projections of the states", "program": "our DFT code", "known_error": "In our tests on eleven compounds of Cr to Ni, VASP's U, which acts on other orbitals than our DFT code's, gave the d states 1 to 9 points more of the valence edge, in one made the lowest empty state another band's, and moved the d states' centre up by up to 0.4 eV and the anion's p down by up to 0.6 in the five where those were compared, while another choice of orbitals often changes a share by 10 to 60% of itself."}, "notes": ["Our DFT code projects the states on free atoms' orbitals, made orthogonal by Löwdin's method, and our own script averages over energy, so counts and shares are approximate.", "A shell's centre is the mean energy of the middle 80% of its filled states, over all its element's atoms, and its marks are the means around their 10% and 90% points. Its count includes its share of the bonds, so a formally empty shell has one too.", "Energies are from the valence-band top, and states are counted down to −17 eV. A shell may have gaps between its marks, so its centre is a mean and needn't be a level. Weight in a distant band can pull a mark far out, and the centre too.", "The U lowers the filled states of the shell that it acts on and raises the empty ones, so these figures depend on its size.", "The shares of the highest filled and the lowest empty state are means over any states that are degenerate with them. Those within 0.3 eV can differ, since a flatter band nearby can outweigh that state.", "The rest of the states lies in shells that aren't named, such as most elements' outer s, or in no orbital, as between the atoms. Most metals' empty p shells aren't projected on, so their neighbours' counts and shares take in part of that weight.", "These states are calculated without spin–orbit coupling, which would split Br 4p and Tl 6p.", "The remaining notes are on the crystal's structure and ground state.", "In our tests on five chlorides and bromides, the gap in r²SCAN with a U was up to 1.5 eV too narrow.", "r²SCAN+U+rVV10 can choose the wrong magnetic order, or give one to a crystal that really has none.", "A U can give moments to a compound with one d electron that really has none, as it does the metal SrVO₃, and VO₂, whose ions really pair."], "caution": "The crystal's structure or ground state is in some doubt; see the notes after the results.", "structure": {"cell": {"a": 11.654, "b": 7.272, "c": 5.897, "beta": 94.21}, "sites": [["Tl", "4i", 0.3499, 0, 0.7389], ["V", "2a", 0, 0, 0], ["Br", "8j", 0.1046, 0.2479, 0.7969], ["Cl", "4i", 0.1399, 0, 0.2793]], "relaxed_in": "r²SCAN+U+rVV10 (U = 1 eV on V)", "starting_structure": "a calculated one from the Alexandria database"}, "values": {"filled_shells": {"Tl 6s": {"electrons_per_atom": 2.0, "centre_eV": -3.37, "lower_mark_eV": -4.8, "upper_mark_eV": -0.5}, "Tl 6p": {"electrons_per_atom": 0.8, "centre_eV": null, "lower_mark_eV": null, "upper_mark_eV": -0.7}, "V 3d": {"electrons_per_atom": 3.4, "centre_eV": -2.58, "lower_mark_eV": -5.6, "upper_mark_eV": -0.6}, "Br 4p": {"electrons_per_atom": 5.3, "centre_eV": -1.67, "lower_mark_eV": -3.7, "upper_mark_eV": -0.4}, "Cl 3p": {"electrons_per_atom": 5.3, "centre_eV": -2.63, "lower_mark_eV": -4.3, "upper_mark_eV": -0.8}}, "shares_within_0.3_eV_of_the_valence_band_top_percent": {"Br 4p": 61, "V 3d": 17, "Tl 6s": 13, "Cl 3p": 6, "Tl 6p": 2, "the rest": 1}, "shares_within_0.3_eV_of_the_conduction_band_bottom_percent": {"V 3d": 74, "Cl 3p": 16, "Br 4p": 8, "Tl 6p": 1, "the rest": 1}, "shares_of_the_highest_filled_state_percent": {"Br 4p": 52, "V 3d": 26, "Tl 6s": 17, "Cl 3p": 2, "Tl 6p": 2, "the rest": 1}, "shares_of_the_lowest_empty_state_percent": {"V 3d": 78, "Cl 3p": 16, "Br 4p": 3, "Tl 6p": 1, "Tl 6s": 1, "the rest": 1}}, "ground_state": {"method": "r²SCAN+U+rVV10", "program": "our DFT code", "energy_above_hull_meV_per_atom": 39, "magnetic_order": "antiferromagnetic", "kind_of_order_is_decided_in_this_method": false}, "notes_on_the_results": {"notes": ["Part of Tl 6p lies far down, among the s bands, which pull its lower mark down to −14.4 eV, and can pull its centre too, which comes out at −4.66 eV, so neither is given as a value.", "The remaining notes are on the crystal's structure and ground state.", "The crystal's strongest bonds, judged by their lengths, formed layers before its relaxation, and now form a three-dimensional network.", "The magnetic order is undecided, since the lowest states are too close to rank with confidence.", "The gap depends on the order: in r²SCAN+U+rVV10 and on the same k-points, another state, with a net moment of 1.0 μB per formula unit, has a gap that is 0.15 eV narrower.", "The electrons with a U may settle in several states, and this is the lowest that a search found in this cell."]}, "run_times": {"this_property": ["Our DFT code, r²SCAN+U+rVV10 single point with density of states (18 atoms, 75 k-points, 400-point k-mesh for the density of states, spin-polarised): 2.2 min on 16 vCPUs (Intel Xeon)."]}}